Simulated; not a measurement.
{"title": "The residual resistivity of Pd2Al3 (D513) with a long-range order of 0.00", "composition, at.%": {"Al": 60.0, "Pd": 40.0}, "the perfect crystal": "Pd2Al3 (D513), P-3m1 (164)", "series": ["The residual resistivity of Pd2Al3 (D513) as it loses its order", "The residual resistivity of aluminides with a long-range order of about 0"], "method": "The Kubo–Greenwood formula, summed by our own script on the levels and velocities of plane-wave PAW DFT in VASP 6.6.1, in r²SCAN, PBEsol and LDA, all on structures that PBEsol relaxed at 400 eV on 2×2×2 k-points. Each method has one self-consistent run on each cell, on 8 other inequivalent k-points, at 400 eV, with a Gaussian smearing of 0.1 eV and the PBE PAW datasets Al and Pd. These cells have no spin, since PBEsol, begun with parallel moments, had kept none over 0.15 μB by the end of its relaxation, though its iterations can lose weak ones. A periodic cell conducts perfectly by itself, so each one's conductivity, as a mean over directions, was summed with an added scattering rate η of 0.1 to 0.5 eV (a Lorentzian's half width), and fitted to 1/(ρ + aη) + cη. The result is the cells' mean ρ, and the extrapolation is our own. The atoms are at rest, so it leaves out phonons, as well as grain boundaries, surfaces, spin–orbit coupling and localisation beyond the cell.", "structures found by": "Three supercells of different shapes each had 120 Al and 80 Pd sites. In each, 48 random atoms of each element swapped places. The long-range order is 1 less the shares of each element's sites that hold the other, so that 0 is random. Each cell was shaken and relaxed on the learned potential PET-MAD, and PBEsol then relaxed its atoms and its cell. The disorder is frozen in, and wasn't annealed. We didn't calculate whether the crystal would hold so much, or would hold it in this form, so a real film may instead have other defects, clusters or a second phase.", "our tests": "We compared about 680 of our results with about 3 defects for each 100 sites, in PBEsol, with the dilute limit by another method and program, which they needn't match exactly. In hosts with ample carriers, about 530 defects with no spin gave a median of 0.99 times that limit, with four fifths between 0.78 and 1.22 times, and all between 0.3 and 2.5. Another 70 weak scatterers, whose limit is under 5 µΩ·cm, gave 0.8 to 2.3 times, and 34 that were run with spin 0.2 to 1.9. In semimetals and other hosts with few carriers, 46 gave 0.1 to 3.3 times. That leaves out the cases that we call unresolved and ten whose guests lay in another place, and no larger amount was compared. The functionals share these errors, so their spread is no bound on them.", "lab check": "This method narrowly passed its lab check on crystals. r²SCAN (or PBEsol, for three with moments) was off by a factor of 1.32 on average, where our limit for passing is 1.35, against the measured residual resistivities of 21 crystals with 2 to 26% of vacancies or solutes. It gave 0.6 to 1.3 times the measured value, but 3.5 times for one nitride whose perfect crystal is unstable. It put in the right order all ten pairs that differ only in amount, and whose measured values differ by over 20%. None had interstitials or exchanged atoms, and none was of NiAl, TiN, Ru, Mo, Rh or Ir.", "doubts": ["Some of these results are doubtful; see the notes after them."], "results": {"r²SCAN": {"the residual resistivity, in µΩ·cm": 118, "the same from each cell alone, µΩ·cm": [118, 117, 120], "the same from η of 0.2 to 0.6 eV, µΩ·cm": 120, "states at the Fermi level, per eV and atom": 0.27, "the perfect crystal's states there": 0.23, "energy over the perfect crystal, eV per atom": 0.246}, "PBEsol": {"the residual resistivity, in µΩ·cm": 113, "the same from each cell alone, µΩ·cm": [115, 111, 114], "the same from η of 0.2 to 0.6 eV, µΩ·cm": 115, "states at the Fermi level, per eV and atom": 0.29, "the perfect crystal's states there": 0.26, "energy over the perfect crystal, eV per atom": 0.224}, "LDA": {"the residual resistivity, in µΩ·cm": 113, "the same from each cell alone, µΩ·cm": [115, 109, 113], "the same from η of 0.2 to 0.6 eV, µΩ·cm": 114, "states at the Fermi level, per eV and atom": 0.29, "the perfect crystal's states there": 0.25, "energy over the perfect crystal, eV per atom": 0.236}}, "the methods' range, as % of their mean": 4, "each element's rough share of the states at the Fermi level within the atoms' spheres, in r²SCAN, %": {"Al": 25, "Pd": 75}, "the relaxed cells, in PBEsol": {"density, g/cm³": 6.24, "the perfect crystal's density, g/cm³": 6.18, "swelling over the perfect crystal with as many sites, % by volume (unsure by 0.5 points or more)": -1.1, "the largest principal strain of any cell against the perfect crystal, at equal volumes, % (unsure by up to 2 points)": 6.4, "rms move of the atoms from their sites, Å": 1.07, "shortest and typical distance from an atom of the first element to the nearest of the second, Å": {"Pd–Pd": [2.64, 2.78], "Pd–Al": [2.35, 2.48], "Al–Al": [2.5, 2.69]}}, "the first cell": {"vectors, Å": [[-6.362, 11.246, 5.274], [12.084, 7.021, 0.219], [-2.288, 3.523, -15.554]], "atoms, Å": [["Al", -6.22, 10.98, 4.22], ["Al", -2.03, 6.15, -12.49], ["Al", -6.43, 15.44, -8.62], ["Al", 0.6, 2.36, 0.34], ["Al", -0.62, 4.25, -10.95], ["Al", -1.88, 4.06, -8.52], ["Al", 0.92, 3.83, -8.36], ["Al", 8.76, 11.16, -5.99], ["Al", -1.76, 5.74, -4.46], ["Al", -1.49, 4.05, -1.8], ["Al", -4.39, 9.24, -12.36], ["Al", 0.73, 4.77, 1.43], ["Al", -2.15, 5.62, 0.5], ["Al", -4.02, 7.28, -10.23], ["Al", -4.4, 9.86, -7.02], ["Al", -4.64, 9.96, -9.71], ["Al", -2.29, 8.4, -5.89], ["Al", -0.31, 7.42, -2.88], ["Al", -2.76, 8.72, -2.6], ["Al", -4.44, 9.0, 3.49], ["Al", -2.32, 8.53, 2.24], ["Al", -3.78, 9.86, -0.04], ["Al", -4.7, 13.85, -10.78], ["Al", 5.35, 18.18, -7.84], ["Al", -4.45, 12.46, -8.58], ["Al", -6.79, 13.05, -1.74], ["Al", -4.61, 12.41, -3.76], ["Al", -4.15, 12.52, -0.41], ["Al", 5.48, 18.34, 0.43], ["Al", -1.23, 2.8, -4.49], ["Al", 2.04, 2.43, -3.21], ["Al", 2.12, 6.49, -2.05], ["Al", 3.46, 4.65, -3.29], ["Al", 4.2, 4.72, -0.66], ["Al", -0.27, 10.29, -12.54], ["Al", 1.62, 8.44, -13.4], ["Al", 0.42, 7.93, -11.0], ["Al", -0.42, 7.39, -8.17], ["Al", -0.75, 9.92, -9.6], ["Al", 0.98, 8.19, -0.32], ["Al", -0.53, 9.98, 0.87], ["Al", -2.94, 11.31, -11.1], ["Al", -2.48, 13.88, -6.87], ["Al", -0.4, 12.27, -8.11], ["Al", -1.99, 13.79, -9.61], ["Al", 1.16, 10.83, -5.11], ["Al", -1.94, 11.24, -5.88], ["Al", -2.17, 13.88, -1.82], ["Al", -0.54, 11.96, -3.36], ["Al", -0.52, 12.22, -0.67], ["Al", -2.27, 11.57, 2.25], ["Al", -3.0, 15.94, -10.93], ["Al", 1.39, 5.73, -12.18], ["Al", -2.72, 17.49, -8.18], ["Al", 1.9, 6.44, -7.09], ["Al", 2.14, 4.02, -5.7], ["Al", 3.9, 9.54, -12.48], ["Al", 5.62, 8.3, -14.34], ["Al", 5.16, 7.44, -11.43], ["Al", 3.68, 6.8, -9.22], ["Al", 4.57, 8.64, -7.19], ["Al", 6.47, 7.77, -8.88], ["Al", 3.93, 9.35, -9.84], ["Al", 6.51, 7.8, -5.25], ["Al", 3.88, 8.2, -4.35], ["Al", 3.6, 8.98, -1.57], ["Al", 3.87, 10.96, -3.42], ["Al", 4.01, 8.2, 1.06], ["Al", 1.53, 13.05, -12.13], ["Al", 5.59, 10.77, 1.65], ["Al", 3.83, 11.98, -10.67], ["Al", 1.91, 10.79, -8.36], ["Al", 3.65, 11.16, -6.19], ["Al", 0.95, 14.39, -1.96], ["Al", 3.75, 13.55, -2.01], ["Al", 2.4, 13.2, -4.34], ["Al", 5.01, 13.3, 0.61], ["Al", 1.94, 10.97, 0.06], ["Al", 1.64, 13.7, 3.44], ["Al", 2.05, 14.29, 0.83], ["Al", 1.78, 15.86, -11.03], ["Al", -0.35, 16.16, -6.82], ["Al", -0.6, 16.51, -9.5], ["Al", -0.11, 13.47, -5.67], ["Al", 5.32, 5.74, -7.04], ["Al", -0.77, 15.6, -4.13], ["Al", -0.87, 14.57, 0.56], ["Al", 5.47, 6.78, -2.05], ["Al", 7.82, 7.21, -0.64], ["Al", 9.93, 7.7, -2.86], ["Al", 10.24, 8.53, -0.01], ["Al", 6.28, 10.97, -13.33], ["Al", 5.93, 13.28, -12.09], ["Al", 9.39, 10.73, -13.35], ["Al", 8.12, 9.76, 0.89], ["Al", 7.98, 11.64, -11.01], ["Al", 5.83, 10.8, -8.69], ["Al", 7.63, 14.06, -6.97], ["Al", 6.07, 10.63, -5.24], ["Al", 7.78, 11.67, -3.22], ["Al", 5.42, 13.23, -4.3], ["Al", 6.98, 11.47, -0.64], ["Al", 6.35, 13.6, 3.16], ["Al", 7.73, 14.13, 0.32], ["Al", 5.5, 15.58, -10.85], ["Al", 3.5, 14.24, -9.12], ["Al", 5.55, 15.51, -8.13], ["Al", 3.73, 14.39, -6.34], ["Al", 3.17, 16.2, -1.61], ["Al", 6.25, 15.8, -3.23], ["Al", 3.58, 16.47, -4.37], ["Al", 5.68, 15.75, -0.67], ["Al", 2.64, 16.32, 3.43], ["Al", 5.77, 16.07, 2.0], ["Al", 2.7, 18.94, -10.72], ["Al", 1.44, 17.79, -8.26], ["Al", 7.49, 9.06, -12.04], ["Al", 3.61, 19.21, -5.7], ["Al", 3.03, 18.96, -2.95], ["Al", 9.19, 7.5, -5.61], ["Pd", -2.22, 6.17, -6.96], ["Pd", -1.78, 6.19, -9.97], ["Pd", -0.35, 4.29, -6.25], ["Pd", -2.81, 6.18, -2.05], ["Pd", 0.35, 4.6, -3.46], ["Pd", -0.09, 5.9, -0.8], ["Pd", -2.08, 8.59, -11.52], ["Pd", -2.73, 8.6, -8.51], ["Pd", -4.07, 7.0, -4.47], ["Pd", -5.35, 10.81, -1.97], ["Pd", -3.81, 9.92, -4.48], ["Pd", -1.97, 8.14, -0.22], ["Pd", -6.53, 13.44, -7.03], ["Pd", -6.81, 13.18, -9.76], ["Pd", -4.18, 12.13, -6.2], ["Pd", 5.62, 17.89, -4.92], ["Pd", -7.05, 13.37, -4.2], ["Pd", -0.21, 1.96, -2.21], ["Pd", -4.76, 11.19, 1.89], ["Pd", -3.97, 12.25, 4.33], ["Pd", 2.25, 6.33, -4.58], ["Pd", 1.89, 3.93, -1.11], ["Pd", 2.51, 6.3, 0.52], ["Pd", -0.28, 9.81, -7.13], ["Pd", 1.78, 8.45, -8.81], ["Pd", 2.34, 8.9, -6.15], ["Pd", -0.04, 7.26, -5.6], ["Pd", -0.25, 9.93, -1.6], ["Pd", 1.75, 8.95, -3.26], ["Pd", -0.9, 9.6, -4.24], ["Pd", -0.29, 7.08, 1.93], ["Pd", -0.47, 10.05, 3.34], ["Pd", 1.8, 9.19, 1.9], ["Pd", -0.64, 12.06, -10.8], ["Pd", -2.25, 13.44, -4.36], ["Pd", -2.65, 11.36, -2.08], ["Pd", -1.92, 13.91, 3.04], ["Pd", 0.26, 12.41, 1.7], ["Pd", -3.9, 15.03, -8.52], ["Pd", 1.4, 6.21, -14.7], ["Pd", -2.61, 16.46, -5.9], ["Pd", -4.64, 14.67, -5.44], ["Pd", 3.31, 4.59, -8.2], ["Pd", 1.18, 5.94, -9.68], ["Pd", 0.02, 14.76, 5.1], ["Pd", 5.72, 6.26, 0.56], ["Pd", 5.76, 9.24, -3.1], ["Pd", 5.92, 8.99, -0.37], ["Pd", 3.92, 11.95, -13.17], ["Pd", 1.81, 10.28, -11.05], ["Pd", 1.92, 12.81, -6.91], ["Pd", 1.64, 12.88, -9.7], ["Pd", 1.73, 11.9, -2.3], ["Pd", 3.32, 11.8, 1.98], ["Pd", -0.48, 14.85, -11.31], ["Pd", 1.36, 15.36, -8.44], ["Pd", 1.54, 15.3, -5.43], ["Pd", 1.27, 16.75, -3.12], ["Pd", 1.04, 16.32, -0.28], ["Pd", 0.24, 15.63, 2.52], ["Pd", 5.06, 5.97, -4.54], ["Pd", 7.73, 6.83, -3.22], ["Pd", 8.49, 9.6, -1.61], ["Pd", 8.28, 9.45, -4.35], ["Pd", 5.53, 12.68, -6.87], ["Pd", 7.94, 12.02, -8.44], ["Pd", 5.77, 13.31, -9.63], ["Pd", 6.25, 13.51, -1.82], ["Pd", 4.32, 11.34, -0.83], ["Pd", 7.91, 12.0, 2.06], ["Pd", 3.49, 16.82, -6.91], ["Pd", 3.69, 16.84, -9.73], ["Pd", 5.91, 15.32, -5.66], ["Pd", 3.99, 14.37, 2.68], ["Pd", 3.66, 16.64, 0.86], ["Pd", 3.15, 19.46, -8.14], ["Pd", 7.67, 9.61, -15.03], ["Pd", 1.21, 18.09, -5.64], ["Pd", 7.29, 9.33, -7.05], ["Pd", 8.3, 9.48, -9.67]]}, "notes_on_the_results": {"doubts": ["In the relaxation up to 68% of a cell's atoms on sites moved by over 0.6 Å, so the lattice has partly rebuilt itself, and the name says only how it began.", "A cell changed its shape by 6%, which a film's surroundings might not allow.", "A relaxation stopped early, with forces of up to 0.27 eV/Å and pressures of up to 0.3 GPa."]}, "run_times": ["relaxations with the learned potential PET-MAD, and not DFT, 4 runs (200 atoms): 21 to 1,046 s each on 4 vCPUs (Intel Xeon).", "PBEsol test for moments, in VASP, 4 runs (200 atoms): 673 to 1,515 s each on 32 vCPUs (AMD EPYC, Intel Xeon).", "PBEsol relaxation, in VASP, 10 runs (200 atoms): 405 to 5,911 s each on 32 vCPUs (AMD EPYC, Intel Xeon).", "r²SCAN single point with optical matrix elements, in VASP, 6 runs (200 atoms): 1,380 to 3,398 s each on 32 vCPUs (AMD EPYC, Intel Xeon).", "PBEsol single point with optical matrix elements, in VASP, 6 runs (200 atoms): 790 to 1,775 s each on 32 vCPUs (AMD EPYC, Intel Xeon).", "LDA single point with optical matrix elements, in VASP, 6 runs (200 atoms): 760 to 1,519 s each on 32 vCPUs (AMD EPYC, Intel Xeon)."]}